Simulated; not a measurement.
{"formula": "Ti3Sb", "space_group": "Pm-3n", "property": "surface energy and work function", "of": {"face": "(1 1 0)", "termination": "half a plane of Sb, with Ti at 0.92 Å beneath it as cut"}, "method": {"name": "r²SCAN on a slab", "program": "dft"}, "notes": ["The cut leaves half of one plane on each side, and a face that ends in a whole plane can have very different values.", "The slab is bare and stoichiometric. A learned potential (PET-OMat) chose its cut and starting positions, from which r²SCAN relaxed it.", "The values leave out spin–orbit coupling.", "The remaining notes are on the crystal's structure and ground state.", "r²SCAN can give a metal moments that are too large, or that the real one lacks, and can choose the wrong order."], "caution": "Some of these results are doubtful; see the notes after them.", "structure": {"cell": {"a": 5.227}, "sites": [["Ti", "6c", 0.25, 0, 0.5], ["Sb", "2a", 0, 0, 0]], "relaxed_in": "r²SCAN", "starting_structure": "a measured one from the Crystallography Open Database", "slab": {"atoms": 24, "thickness_A": 11.1, "surface_cell": {"a": 5.23, "b": 7.39, "gamma": 90.0}}}, "values": {"surface_energy_J_per_m2": null, "work_function_eV": null}, "ground_state": {"method": "r²SCAN", "program": "dft", "energy_above_hull_meV_per_atom": 0, "magnetic_order": "ferromagnetic"}, "notes_on_the_results": {"notes": ["Those differ slightly, which adds to the error of any difference between the runs, and can by itself fail a check.", "The slab, or the cell that it's set against, may not have kept the crystal's state of spins and orbitals. So its figures are unreliable, and none is given as a value.", "The cut breaks 31.1 Ti–Sb (2.92 Å) and 25.9 Ti–Ti (2.61 to 3.20 Å) bonds per nm², for the two new faces together.", "The remaining notes are on the crystal's structure and ground state.", "Learned potentials relaxed some other structures of this formula and put them higher, and DFT didn't calculate them, so one may still be lower."], "on_the_method": {"known_error": "None applies, since it gives no value."}}, "run_times": {"this_property": ["The learned potential PET-OMat, first guess at the structure, which DFT may not use (8 atoms): 9 s on 4 vCPUs (AMD EPYC).", "The learned potential PET-OMat, screening and relaxations of candidate slabs, 3 runs (at most 96 atoms): from 46 s (1 face) to 2.0 min (8 faces) on 16 vCPUs (AMD EPYC), summing to 3.6 min.", "r²SCAN relaxation in a fixed cell (40 atoms, 20 k-points, spin-polarised, cell with vacuum, 4 steps): 15 min on 16 vCPUs (AMD EPYC).", "r²SCAN single point, 6 runs (spin-polarised): from 31 s (16 atoms, 832 k-points) to 2.7 min (40 atoms, 48 k-points, cell with vacuum) on 16 vCPUs (AMD EPYC), summing to 10 min.", "r²SCAN single point, 3 runs (8 atoms, spin-polarised): from 65 s (1,573 k-points) to 4.0 min (1,488 k-points) on 4 vCPUs (AMD EPYC), summing to 7.8 min.", "r²SCAN relaxation in a fixed cell, 4 runs (spin-polarised, cell with vacuum): from 66 s (16 atoms, 49 k-points, 5 steps) to 1.7 min (24 atoms, 35 k-points, 6 steps) on 16 vCPUs (AMD EPYC), summing to 5.7 min.", "Together these used 9.8 vCPU-hours.", "These runs were for 5 cuts of its faces together."]}}